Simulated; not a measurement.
{"title": "A matched pair for the selective deposition of Ru: Ru(C₆H₆)(chd), with AcOH as the inhibitor, on TiN(100) and on SiO₂", "precursor": "Ru(C₆H₆)(chd) [(benzene)(1,3-cyclohexadiene)ruthenium]", "inhibitor": "AcOH [acetic acid]", "co-reactant": "H₂ [hydrogen]", "series": ["Selective deposition: each precursor, after AcOH [acetic acid], on two surfaces. The first is bare TiN(100), and the second is amorphous SiO₂ with 4.1 OH per nm²", "Selective deposition: Ru(C₆H₆)(chd) [(benzene)(1,3-cyclohexadiene)ruthenium], after each inhibitor, on two surfaces. The first is bare TiN(100), and the second is amorphous SiO₂ with 4.1 OH per nm²"], "method": "Plane-wave PAW DFT, on periodic slabs. Learned potentials quenched any glass and proposed the poses and paths, and r²SCAN+rVV10 refined the lowest, so it gives the structures, bond lengths and charges. The other functionals' energies are single points on those structures, with hybrids only where the slab has a gap. A lower pose or path may exist, and only a few sorts of first reaction were searched. On a layer those were up to three sorts at what is left of the surface, and one attack on the inhibitor.", "known_errors": "Such calculations failed our test of whether they predict a measured selectivity. A kinetic rule, which we fixed beforehand, turned their energies into a call of growth on one surface, on the other, or with no selectivity. It was right for 22 of 50 published cases (44%), where always saying “no selectivity” is right for 25. Of the 25 selective cases it got 6 and had 3 backwards, and it called 9 of the other 25 selective. Where all the functionals agreed it was right for 19 of 38. On 24 further cases it got 11, as does that same guess. This tests the slabs, the energies and that rule together, and says nothing of any one energy's accuracy. The simpler comparisons of rates that are given here weren't tested themselves, and neither they nor the methods' agreement should be read as a forecast of whether or where a film grows. Each surface is one small, ideal patch, which is taken to stay as it is. A rate is that of the most reactive site that was found, however scarce, so a face with few such sites can seem as reactive as one with many. Steps, grain boundaries, dirt, later reactions, the precursor's decomposition in the gas and the growth of nuclei are left out, so a ratio of first steps' rates isn't a film's selectivity. This method's transition states missed our check against measurements: r²SCAN+rVV10 put 18 of 19, mostly of small molecules on silicon and metals, lower against the gas than experiments do, and was off by 0.38 eV on average (76% of their mean size, or 3.7 decades in a rate at 250 °C), and rev-vdW-DF2 by 0.30 eV (59%). A second check judged r²SCAN+rVV10's mean errors by pass marks that we fixed beforehand. Its measurements are mostly of small molecules, and its desorptions mostly of weakly bound ones, near 200 K. The 55 free-energy barriers to desorption from metals were 22% off, mostly too high, which passes, but is no better than guessing one value for all (rev-vdW-DF2 was 30% off, mostly too low, and misses). Without Au and Ag r²SCAN+rVV10's error is 32%, which would miss. The 31 on bare oxides and graphite were 18% off, which passes (rev-vdW-DF2 was 29% off, and misses). The 20 prefactors of desorption were 1.5 decades off, mostly too high, which only just passes, but is no better than guessing one value for all. The 16 free-energy barriers to a first reaction on metals were 26% off, mostly too low, which misses (rev-vdW-DF2 was 26% off, mostly too low, and misses). The 14 free-energy barriers to a layer's decomposition on metals were 51% off, mostly too high, which misses, and is no better than guessing one value for all (rev-vdW-DF2 was 50% off, and misses). The worst was four times too high, in a perfect layer that left its fragments no free site, and 3 more layers gave no value. The 10 chances that a precursor reacts at a collision were 4.2 decades off, too high in 8, which misses, and is no better than guessing one value for all (rev-vdW-DF2 was 4.0 decades off, too high in 8, and misses). About half of those references are our estimates from the dose that saturates a face, whereas the calculation is for its best site. The 12 chances that H₂ or CH₄ reacts at a collision with a metal were 1.6 decades off, too high in 12, which passes (rev-vdW-DF2 was 1.0 decades off, too high in 10, and passes). The 43 full layers' densities were 27% off, which misses. On metals the outcome was right for 42 of 43 molecules that react on heating, and 18 of 27 that leave whole, which misses. Another 5 of its slowest cases hadn't ended. No rate was checked for a precursor of Mo, Ru or Hf, on a native oxide, or for any precursor on a layer. The SiO₂ slab isn't in its lowest form. The values here count from the slab as it was prepared, unless they say otherwise.", "definitions": "Energies are electronic ones, in eV, with no zero-point term. A binding energy, a top and a reaction energy count from the surface and the molecule apart, and are negative where they lie lower. A reaction's top is its highest saddle, or what stands in for one, and its products may lie higher still. Its barrier is that top above the whole molecule's bound state, as it's given. No barrier was searched between that state and the gas or a path's start, so the desorption barrier is taken as the binding's size. A reaction's values are those of the site where its path was followed, and its product may lie lower at another. A table of the fastest reaction's rates takes each method's own fastest at each temperature. Where an earlier saddle is given, though, it does lie between the gas and the bound state, and the top is the highest after it. But on a layer each reaction's way in from the gas was followed too, and gives the top where it's the harder step. A layer's loss counts from the intact layer, with any co-reactant apart. It's that of one of the better-held molecules, so a weaker one may go sooner, and the last ones later. A method that has no value for it is given r²SCAN+rVV10's in the fates. Those and the uptakes are a freshly dosed layer's, before any co-reactant. A star marks what is bound to the surface, and ·H a molecule or ligand that has taken up a hydrogen.", "rates": {"about": "Rates are by transition-state theory, from each named method's energies on r²SCAN+rVV10's structures, with a value for each temperature. The spread is the range of the methods' logarithms. rev-vdW-DF2 and optB88-vdW are close kin, so their agreement shows little. Gases are ideal, with their translation, rigid rotation, symmetry number and spin. Calculated vibrations are r²SCAN+rVV10's harmonic ones, of the whole molecule and of the surface's light atoms that it engages. A small imaginary one counts as real, and any under 50 cm⁻¹ is raised to that. Estimated vibrations come from a rule of ours, which turns a gas's rigid motions into soft vibrations and is fitted to calculated ones, so their prefactors are only typical ones. On 919 calculated states, most of them outside that fit, it misses the free energy's thermal part by 12% on average (about 13-fold in a rate at 280 °C), and by far more with bulky ligands, so it's shifted to match a like calculated state where there is one. For a bulky precursor that is bonded or reacting on an insulator's layer, that shift instead comes from fits of ours to how tightly its structure is held, made on about 4,000 calculated states. With each face left out in turn, they miss those states' thermal part by 5% on average (about threefold in a rate at 250 °C). They're less sure in the most crowded states, and at a top that is no saddle. On a conductor's layer the same fits are used, and are less sure, since they were made on insulators. They're corrected there by half of their mean miss on the clean face, for that precursor or else for others. Every site is taken to cover 0.2 nm², to match the calculated one, to ignore its neighbours and to trap each molecule that strikes it while it's empty. Desorption follows from that by detailed balance. Where an earlier saddle lies between the gas and the bound molecule, desorption has to cross that too. “At once” marks a constant over kT/h, about 10¹³ s⁻¹, where this theory fails and no spread is given. A reaction's rate is how fast an unreacted site is converted for good, if that were its only reaction. A product can fall back until its by-product leaves, or until a further step uses it up, which is assumed to take a second. Only the time that a site spends unreacted is counted, so a rate can exceed that step's. A layer's group that leaves as a molecule counts as lost only once it's in the gas. An H atom that splits off an arriving molecule on a metal is assumed not to return. The rate includes the wait for a molecule, so it can't exceed the collisions, and methods that all reach that limit may still differ on the barrier. Tunnelling, other conformers and a weakly bound molecule's free gliding are left out, so the spread isn't the whole error. These are single steps on an ideal face, and not rates of growth.", "celsius": [150, 250, 350], "pressures_Pa": {"inhibitor": 100, "co-reactant": 100}}, "surfaces": {"TiN(100)": {"is": "bare TiN(100)", "work_function_eV": {"r²SCAN+rVV10": 2.79}}, "SiO₂": {"is": "amorphous SiO₂ with 4.1 OH per nm²", "note": "This is one patch of 1.5 nm² of one glass, whose sites differ from each other and from other patches'. It has strained small rings, and hollows about 5 Å deep.", "slab's_band_edges_from_the_vacuum_eV": {"r²SCAN+rVV10": {"highest_filled": -8.15, "lowest_empty": -1.93}, "HSE06-D3(BJ)": {"highest_filled": -9.09, "lowest_empty": -1.75}}}}, "precursor_on_the_clean_surfaces": {"TiN(100)": {"doubts": ["Some of these results are doubtful; see the notes after them."], "whole_molecule": {"held_by": "1 bond between its Ru and the face's N, 1 bond between its H and the face's Ti and 2 bonds between its C and the face's Ti", "shortest_distances_Å": {"its Ru to the face's N": 2.07, "its H to the face's Ti": 1.95, "its C to the face's Ti": 2.53}, "its_most_stretched_bond": "Ru–C, by 78%", "bader_charge_of_the_bound_molecule_e": -0.66, "binding_energy_eV": {"rev-vdW-DF2": -0.9, "optB88-vdW": -1.15}, "vibrations": "calculated"}, "fastest_reaction_by_r²SCAN+rVV10_at_250_C": {"equation": "Ru(C₆H₆)(chd) → Ru(chd)* + C₆H₆*, and then C₆H₆ leaves to the gas", "doubts": ["Some of these results are doubtful; see the notes after them."], "sort": "scission of its Ru–C₆H₆ bond", "lengths_at_its_top_Å": {"Ru–C, parting": 2.79}, "reaction_energy_with_the_by_product_in_the_gas_eV": {"r²SCAN+rVV10": -0.97, "rev-vdW-DF2": -0.82, "optB88-vdW": -1.03, "spread": "0.21 eV (22%)"}, "desorption_barrier_of_the_by_product_eV": {"r²SCAN+rVV10": 0.9, "rev-vdW-DF2": 0.73}, "vibrations": "calculated", "log10_prefactor_per_second_at_250_C": 13.7, "notes_on_the_results": {"doubts": ["Its path starts from a form in which a ring has slipped on its metal. The one way there that DFT traced has a saddle above the rest of its path, at about +0.16 eV in r²SCAN+rVV10. The bound molecule lies behind that too, so it counts in the rate from the gas, but not in the barrier from there. Another way might be lower.", "Its by-product was taken away and the rest relaxed. A short scan of any bond that held it met nothing harder than the reaction itself, but no saddle was searched for, so the rate is an upper limit."]}}, "notes_on_the_results": {"doubts": ["The bound molecule has a bond far longer than in the gas (Ru–C, by 78%), so it's only loosely called whole. Its binding, and the barriers that count from it, are those of a molecule that has already opened or partly come apart."]}}, "SiO₂": {"cell": "1.45 nm², 101 atoms before the gas, 1×1 k-points and 540 eV", "whole_molecule": {"held_by": "no bond or hydrogen bond, going by distances", "shortest_distances_Å": {"its C to the face's H": 2.11}, "bader_charge_of_the_bound_molecule_e": 0.08, "binding_energy_eV": {"r²SCAN+rVV10": -1.08, "rev-vdW-DF2": -0.96, "optB88-vdW": -1.28, "HSE06-D3(BJ)": -1.19, "ωB97M-V": -1.16, "spread": "0.32 eV (30%)"}, "vibrations": "calculated", "desorption": {"log10_prefactor_per_second_at_250_C": 17.9, "log10_rate_constant_per_second": {"r²SCAN+rVV10": [6.6, 8.8, 10.2], "rev-vdW-DF2": [8.0, 9.9, 11.2], "optB88-vdW": [4.2, 6.8, 8.6], "HSE06-D3(BJ)": [5.3, 7.7, 9.3], "ωB97M-V": [8.0, 9.6]}}}, "fastest_reaction_by_r²SCAN+rVV10_at_250_C": {"equation": "O–H* + Ru(C₆H₆)(chd) → O–Ru(C₆H₆)(chd·H)*", "doubts": ["Its top is the highest structure on the lowest way through all that DFT's search calculated, and may be no true saddle.", "Some of these results are doubtful; see the notes after them."], "sort": "addition of the face's O–H to its chd ligand and its Ru", "lengths_at_its_top_Å": {"O–H, parting": 1.34, "H–C, forming": 1.45, "Ru–O, forming": 3.23}, "bader_charge_of_the_gas's_atoms_at_its_end_e": 0.79, "reaction_energy_eV": {"r²SCAN+rVV10": -1.37, "rev-vdW-DF2": -1.22, "optB88-vdW": -1.64, "HSE06-D3(BJ)": -1.33, "ωB97M-V": -1.46, "spread": "0.42 eV (31%)"}, "vibrations": "calculated", "log10_prefactor_per_second_at_250_C": 12.4, "notes_on_the_results": {"doubts": ["An approximate top stands in for its transition state, so its rate is rough. By r²SCAN+rVV10 at 250 °C its product mostly falls back, so its rate rests on the assumed further step, and would be higher if that is quicker."]}}, "other_reactions": [{"equation": "O–H* + Ru(C₆H₆)(chd) → O–Ru(chd)(C₆H₆·H)*", "doubts": ["Some of these results are doubtful; see the notes after them."], "r²SCAN+rVV10": {"reaction_energy_eV": -0.51}, "notes_on_the_results": {"doubts": ["At 250 °C its product mostly falls back.", "Another proposed path, which might be lower, came to nothing in DFT.", "A path with a saddle 0.33 eV lower was passed over, for its poorer product or its other stages.", "Its reaction energy is that of a lower form of the product, to which no way was calculated."]}}, {"equation": "Ru(C₆H₆)(chd) → Ru(C₆H₆)* + chd, with further changes of bonds", "doubts": ["Its rate, and any one energy for its whole equation, let the by-product leave as the product takes its settled form, which has more bonds to the face. No barrier to that was searched for, so the rate is an upper limit."], "r²SCAN+rVV10": {"reaction_energy_with_the_by_product_in_the_gas_eV": 1.05}, "notes_on_the_results": {"doubts": ["Bonds other than its own changed too, and the energies include that."]}}]}}, "inhibitor_on_the_clean_surfaces": {"TiN(100)": {"doubts": ["Some of these results are doubtful; see the notes after them."], "whole_molecule": {"held_by": "1 bond between its O and the face's Ti and 1 hydrogen bond between its H and the face's N", "shortest_distances_Å": {"its O to the face's Ti": 2.17, "its H to the face's N": 1.56}, "its_most_stretched_bond": "O–H, by 9%", "bader_charge_of_the_bound_molecule_e": -0.11, "binding_energy_eV": {"r²SCAN+rVV10": -1.21, "rev-vdW-DF2": -1.04, "optB88-vdW": -1.12, "spread": "0.17 eV (14%)"}, "vibrations": "calculated", "desorption": {"log10_prefactor_per_second_at_250_C": 17.2, "log10_rate_constant_per_second": {"r²SCAN+rVV10": [3.3, 5.9, 7.7], "rev-vdW-DF2": [5.2, 7.5, 9.1], "optB88-vdW": [4.4, 6.8, 8.5], "spread": [1.9, 1.6, 1.4]}}}, "fastest_reaction_by_r²SCAN+rVV10_at_250_C": {"equation": "AcOH → OAc* + H*, by O–H scission, with the H going to the face's N", "sort": "scission of its O–H bond at the face's N", "lengths_at_its_top_Å": {"O–H, parting": 1.17, "H–N, forming": 1.35}, "bader_charge_of_the_gas's_atoms_at_its_end_e": -0.4, "reaction_energy_eV": {"r²SCAN+rVV10": -1.87, "rev-vdW-DF2": -1.57, "optB88-vdW": -1.7, "spread": "0.30 eV (16%)"}, "vibrations": "calculated"}, "notes_on_the_results": {"doubts": ["The program warned of the electronic state or energy of the bound molecule (density in vacuum)."]}}, "SiO₂": {"cell": "1.45 nm², 101 atoms before the gas, 1×1 k-points and 540 eV", "whole_molecule": {"held_by": "2 hydrogen bonds between its O and the face's H and 1 hydrogen bond between its H and the face's O", "shortest_distances_Å": {"its O to the face's H": 1.74, "its H to the face's O": 1.82}, "bader_charge_of_the_bound_molecule_e": 0.03, "binding_energy_eV": {"r²SCAN+rVV10": -1.1, "rev-vdW-DF2": -1.05, "optB88-vdW": -1.18, "HSE06-D3(BJ)": -1.12, "ωB97M-V": -1.06, "spread": "0.13 eV (12%)"}, "vibrations": "calculated", "desorption": {"log10_prefactor_per_second_at_250_C": 17.8, "log10_rate_constant_per_second": {"r²SCAN+rVV10": [5.9, 8.2, 9.7], "rev-vdW-DF2": [6.5, 8.7, 10.1], "optB88-vdW": [4.9, 7.4, 9.0], "HSE06-D3(BJ)": [5.7, 8.0, 9.6], "ωB97M-V": [6.4, 8.6]}}}, "fastest_reaction_by_r²SCAN+rVV10_at_250_C": {"equation": "OH* + AcOH → OAc* + H₂O", "sort": "condensation of its O–H with the face's O–H group", "lengths_at_its_top_Å": {"O–H, parting": 1.17, "Si–O, parting": 1.78, "H–O, forming": 1.22, "Si–O, forming": 1.84}, "reaction_energy_with_the_by_product_in_the_gas_eV": {"r²SCAN+rVV10": 0.02, "rev-vdW-DF2": 0.08, "optB88-vdW": -0.01, "HSE06-D3(BJ)": 0.03, "ωB97M-V": -0.02, "spread": "0.10 eV"}, "the_same_with_the_product_settled_to_a_lower_form_which_the_rates_do_not_use_eV": {"r²SCAN+rVV10": -0.14, "rev-vdW-DF2": -0.14, "optB88-vdW": -0.2, "HSE06-D3(BJ)": -0.17, "ωB97M-V": -0.16, "spread": "0.06 eV (43%)"}, "desorption_barrier_of_the_by_product_eV": {"r²SCAN+rVV10": 0.55, "rev-vdW-DF2": 0.53, "optB88-vdW": 0.59, "HSE06-D3(BJ)": 0.54, "ωB97M-V": 0.48, "spread": "0.11 eV (20%)"}, "vibrations": "calculated", "log10_prefactor_per_second_at_250_C": 12.2}, "other_reactions": [{"equation": "AcOH → OAc* + H*, by O–H scission, opening one of the face's Si–O bonds", "doubts": ["Its top is the highest structure on the lowest way through all that DFT's search calculated, and may be no true saddle.", "Some of these results are doubtful; see the notes after them."], "r²SCAN+rVV10": {"reaction_energy_eV": -0.92}, "notes_on_the_results": {"doubts": ["At 250 °C its product mostly falls back.", "Its top has no imaginary vibration among the atoms that were moved, so it's very flat, or needs more of the face to move."]}}]}}, "inhibitor_layers": {"TiN(100)": {"form": "a layer of C₂H₃O₂ from AcOH, held by O–Ti bonds (AcOH → C₂H₃O₂* + ½ H₂)", "height_Å": 4.5, "bonds_to_the_face": {"O–Ti": {"for_each_molecule": 2.0, "mean_Å": 2.05}}, "share_of_the_face_hidden_from_above": 0.87, "widest_opening_from_above_Å": 1.7, "widest_opening_with_one_missing_Å": 4.1, "energy_of_adding_the_first_eV": {"r²SCAN+rVV10": -2.52, "rev-vdW-DF2": -2.22, "optB88-vdW": -2.38, "spread": "0.30 eV (12%)"}, "loss_by_heat": {"equation": "C₂H₃O₂* → C₂H₃O* + O*", "doubts": ["An acid's layer on a metal may also decompose by C–H scission, which wasn't searched, and so may go far sooner than this.", "Some of these results are doubtful; see the notes after them."], "reaction_energy_eV": {"r²SCAN+rVV10": 1.97, "rev-vdW-DF2": 2.08, "optB88-vdW": 1.93, "spread": "0.15 eV (8%)"}, "vibrations": "calculated and estimated", "log10_rate_of_crossing_its_top_per_molecule_per_second": {"r²SCAN+rVV10": [-13.0, -7.9, -4.5], "rev-vdW-DF2": [-13.8, -8.6, -5.1], "optB88-vdW": [-12.5, -7.6, -4.2], "spread": [1.3, 1.0, 0.9]}, "notes_on_the_results": {"doubts": ["By r²SCAN+rVV10 at 250 °C its product mostly falls back, so its rate of crossing is an upper limit on its decomposing by this path.", "In C₂H₃O₂* → C₂H₃O* + O* nothing was followed to the gas. Its products lie where the path ended, which may be far above their lowest places. So the molecule may decompose nearly as fast as it crosses that top."]}}, "loss_by_H₂": {"equation": "C₂H₃O₂* + H₂ → AcOH + H*", "doubts": ["Some of these results are doubtful; see the notes after them."], "note": "In r²SCAN+rVV10 its top is crossed far faster than this, and the rate is set by the escape of what leaves.", "reaction_energy_with_the_by_product_adsorbed_eV": {"r²SCAN+rVV10": 1.04, "rev-vdW-DF2": 1.06, "optB88-vdW": 1.09, "spread": "0.05 eV (5%)"}, "reaction_energy_with_the_by_product_in_the_gas_eV": {"r²SCAN+rVV10": 2.88, "rev-vdW-DF2": 2.73, "optB88-vdW": 2.93, "spread": "0.20 eV (7%)"}, "vibrations": "calculated", "log10_rate_per_molecule_per_second": {"r²SCAN+rVV10": [-26.1, -19.5, -15.0], "rev-vdW-DF2": [-24.4, -18.1, -13.8], "optB88-vdW": [-26.7, -20.0, -15.4], "spread": [2.3, 1.9, 1.6]}, "notes_on_the_results": {"doubts": ["Another proposed path, which might be lower, came to nothing in DFT.", "Its saddle is very loose, or another motion's."]}}}, "SiO₂": {"form": "a layer of C₂H₃O₂ from AcOH, held by O–Si bonds, in place of some of the face's OH (AcOH + OH* → C₂H₃O₂* + H₂O)", "molecules_in_the_cell": 5, "molecules_per_nm2": 3.4, "height_Å": 2.2, "bonds_to_the_face": {"O–Si": {"for_each_molecule": 1.0, "mean_Å": 1.65}}, "hydrogen_bonds": {"the face's O–H to its O": {"for_each_molecule": 0.2, "mean_Å": 1.73}}, "share_of_the_face_hidden_from_above": 0.6, "widest_opening_from_above_Å": 4.5, "widest_opening_with_one_missing_Å": 7.0, "face's_protons_left_in_the_cell": {"O–H": 1}, "energy_of_adding_the_first_eV": {"r²SCAN+rVV10": -0.14, "rev-vdW-DF2": -0.14, "optB88-vdW": -0.2, "HSE06-D3(BJ)": -0.17, "ωB97M-V": -0.16, "spread": "0.06 eV (43%)"}, "loss_by_heat": {"equation": "C₂H₃O₂* + H* → AcOH", "doubts": ["Some of these results are doubtful; see the notes after them."], "reaction_energy_with_the_by_product_in_the_gas_eV": {"r²SCAN+rVV10": 1.58, "rev-vdW-DF2": 1.35, "optB88-vdW": 1.54, "HSE06-D3(BJ)": 1.57, "ωB97M-V": 1.6, "spread": "0.25 eV (16%)"}, "vibrations": "calculated", "log10_rate_per_molecule_per_second": {"r²SCAN+rVV10": [0.2, 3.3, 5.2], "rev-vdW-DF2": [2.6, 4.8, 6.3], "optB88-vdW": [0.8, 3.9, 5.8], "HSE06-D3(BJ)": [0.0, 2.8, 4.6], "ωB97M-V": [0.0, 3.3, 5.2], "spread": [2.6, 2.0, 1.7]}, "notes_on_the_results": {"doubts": ["The step C₂H₃O₂* + H* → AcOH uses up a cell's 1 remaining acidic H, so by itself it can take at most 1 of its 5 molecules, and only thins the layer.", "The layer is crowded, in that its weakest molecule gains 0.3 eV less than a lone one in r²SCAN+rVV10. Any one molecule's loss can relieve that, so a fast loss may only thin the layer."]}}, "loss_by_H₂": {"equation": "C₂H₃O₂* + H₂ → AcOH + H*", "doubts": ["Some of these results are doubtful; see the notes after them."], "reaction_energy_with_the_by_product_in_the_gas_eV": {"r²SCAN+rVV10": 1.15, "rev-vdW-DF2": 1.04, "optB88-vdW": 1.22, "HSE06-D3(BJ)": 1.04, "ωB97M-V": 1.14, "spread": "0.18 eV (16%)"}, "vibrations": "calculated", "log10_rate_per_molecule_per_second": {"r²SCAN+rVV10": [-16.6, -12.8, -10.3], "rev-vdW-DF2": [-16.5, -12.8, -10.2], "optB88-vdW": [-17.3, -13.4, -10.8], "HSE06-D3(BJ)": [-16.8, -13.0, -10.4], "ωB97M-V": [-18.7, -14.5, -11.7], "spread": [2.2, 1.7, 1.5]}, "notes_on_the_results": {"doubts": ["The layer is crowded, in that its weakest molecule gains 0.3 eV less than a lone one in r²SCAN+rVV10. Any one molecule's loss can relieve that, so a fast loss may only thin the layer."]}}}}, "precursor_on_a_full_layer": {"TiN(100)": {"cell": "1.78 nm², with 230 atoms in the slab and its layer, 2×2 k-points and a cutoff of 540 eV", "whole_molecule": {"held_by": "no bond or hydrogen bond, going by distances", "shortest_distances_Å": {"its H to an inhibitor's O": 2.36}, "height_of_its_Ru_above_the_undisturbed_layer's_highest_heavy_atom_Å": 2.7, "bader_charge_of_the_bound_molecule_e": 0.02, "binding_energy_eV": {"r²SCAN+rVV10": -0.6, "rev-vdW-DF2": -0.44, "optB88-vdW": -0.69, "spread": "0.25 eV (42%)"}, "vibrations": "estimated", "desorption": {"log10_rate_constant_per_second": {"r²SCAN+rVV10": [12.0, "at once", "at once"], "rev-vdW-DF2": ["at once", "at once", "at once"], "optB88-vdW": [11.0, 12.4, "at once"]}}}}, "SiO₂": {"note": "These take the layer as given, though r²SCAN+rVV10 doesn't show it to stay at 150 or 250 or 350 °C.", "cell": "1.45 nm², with 126 atoms in the slab and its layer, 1×1 k-points and a cutoff of 540 eV", "not_searched": ["The clean face's reaction O–H* + Ru(C₆H₆)(chd) → O–Ru(chd)(C₆H₆·H)* wasn't searched here."], "whole_molecule": {"held_by": "no bond or hydrogen bond, going by distances", "shortest_distances_Å": {"its H to the face's Si": 2.95}, "height_of_its_Ru_above_the_undisturbed_layer's_highest_heavy_atom_Å": 0.5, "bader_charge_of_the_bound_molecule_e": 0.02, "binding_energy_eV": {"r²SCAN+rVV10": -0.74, "rev-vdW-DF2": -0.66, "optB88-vdW": -0.96, "HSE06-D3(BJ)": -0.79, "spread": "0.30 eV (41%)"}, "vibrations": "estimated", "desorption": {"log10_prefactor_per_second_at_250_C": 17.9, "log10_rate_constant_per_second": {"r²SCAN+rVV10": [10.4, 11.8, 12.8], "rev-vdW-DF2": [11.3, 12.6, "at once"], "optB88-vdW": [7.8, 9.7, 11.0], "HSE06-D3(BJ)": [9.8, 11.4, 12.4], "spread": [3.5, 2.9, null]}}}, "fastest_reaction_by_r²SCAN+rVV10_at_250_C": {"equation": "O–H* + Ru(C₆H₆)(chd) → O–Ru(C₆H₆)(chd·H)*", "doubts": ["Some of these results are doubtful; see the notes after them."], "sort": "addition of the face's O–H to its chd ligand and its Ru", "lengths_at_its_top_Å": {"O–H, parting": 1.42, "H–C, forming": 2.06, "Ru–O, forming": 2.37}, "reaction_energy_eV": {"r²SCAN+rVV10": 0.58, "rev-vdW-DF2": 0.77, "optB88-vdW": 0.26, "HSE06-D3(BJ)": 0.76, "spread": "0.51 eV (88%)"}, "vibrations": "estimated", "log10_prefactor_per_second_at_250_C": 13.1, "notes_on_the_results": {"doubts": ["By r²SCAN+rVV10 at 250 °C its product mostly falls back, so its rate rests on the assumed further step, and would be higher if that is quicker."]}}}}, "precursor_on_a_layer_with_one_molecule_missing": {"TiN(100)": {"cell": "1.78 nm², with 223 atoms in the slab and its layer, 2×2 k-points and a cutoff of 540 eV", "whole_molecule": {"held_by": "no bond or hydrogen bond, going by distances", "shortest_distances_Å": {"its C to the face's Ti": 3.18}, "height_of_its_Ru_above_the_undisturbed_layer's_highest_heavy_atom_Å": 0.9, "bader_charge_of_the_bound_molecule_e": 0.01, "binding_energy_eV": {"r²SCAN+rVV10": -1.13, "optB88-vdW": -1.23}, "vibrations": "estimated", "desorption": {"log10_prefactor_per_second_at_250_C": 17.9, "log10_rate_constant_per_second": {"r²SCAN+rVV10": [5.8, 8.2, 9.7], "rev-vdW-DF2": [8.7, 10.5, 11.6], "optB88-vdW": [4.5, 7.1, 8.8], "spread": [4.2, 3.4, 2.8]}}}}, "SiO₂": {"note": "These take the layer as given, though r²SCAN+rVV10 doesn't show it to stay at 150 or 250 or 350 °C.", "cell": "1.45 nm², with 121 atoms in the slab and its layer, 1×1 k-points and a cutoff of 540 eV", "not_searched": ["The clean face's reaction O–H* + Ru(C₆H₆)(chd) → O–Ru(chd)(C₆H₆·H)* wasn't searched here."], "whole_molecule": {"held_by": "no bond or hydrogen bond, going by distances", "height_of_its_Ru_above_the_undisturbed_layer's_highest_heavy_atom_Å": 0.3, "bader_charge_of_the_bound_molecule_e": 0.02, "binding_energy_eV": {"r²SCAN+rVV10": -0.74, "rev-vdW-DF2": -0.68, "optB88-vdW": -0.93, "HSE06-D3(BJ)": -0.8, "spread": "0.25 eV (34%)"}, "vibrations": "estimated", "desorption": {"log10_prefactor_per_second_at_250_C": 17.9, "log10_rate_constant_per_second": {"r²SCAN+rVV10": [10.4, 11.8, 12.8], "rev-vdW-DF2": [11.2, 12.5, "at once"], "optB88-vdW": [8.2, 11.3], "HSE06-D3(BJ)": [9.7, 11.3, 12.3]}}}, "fastest_reaction_by_r²SCAN+rVV10_at_250_C": {"equation": "O–H* + Ru(C₆H₆)(chd) → O–Ru(C₆H₆)(chd·H)*", "doubts": ["Some of these results are doubtful; see the notes after them."], "sort": "addition of the face's O–H to its chd ligand and its Ru", "lengths_at_its_top_Å": {"O–H, parting": 1.42, "H–C, forming": 1.33, "Ru–O, forming": 2.92}, "vibrations": "estimated", "log10_prefactor_per_second_at_250_C": 12.6, "notes_on_the_results": {"doubts": ["By r²SCAN+rVV10 at 250 °C its product mostly falls back, so its rate rests on the assumed further step, and would be higher if that is quicker.", "Its saddle wasn't followed down to the reactants and the products."]}}, "other_reactions": [{"doubts": ["Some of these results are doubtful; see the notes after them."], "r²SCAN+rVV10": {"reaction_energy_with_the_by_product_in_the_gas_eV": 0.36}, "notes_on_the_results": {"doubts": ["Its top is a constrained structure, and no saddle.", "Its top is a structure with its bonds held at the far end of the learned potential's path, which was still rising there.", "A bond is held shorter in its top than in its product, which may raise that top.", "The path was still rising at its top, so the true one may be higher, unless that rise was only the springs' strain.", "In the learned potential its products didn't keep the equation's bonds while they lay together on the surface, so only their energy apart is given.", "Other bonds changed too, or an inhibitor was pushed up, and the energies include that."]}}]}}, "comparison": {"about": "These are calculated steps on ideal slabs, and no forecast of whether or where a film grows, even where the methods agree. A rule that we built on such steps called 22 of 50 published cases of selective deposition rightly (44%), where always saying “no selectivity” gets 25. What follows comes from the same states as the rates above. The precursor's uptake is how often an empty site gains it for at least a second. Where the bound molecule stays that long, every collision is assumed to count, less any that a calculated saddle before that state turns back. Otherwise it's the collisions times the chance of its likeliest reaction that leaves its central atom there. It has a range where a product can fall back or carry that atom off, or where the whole molecule, if it ignored its neighbours, would fill most sites but leaves within a second, as the further step that uses that state up takes a second or no time. Where r²SCAN+rVV10 has a by-product leave within that second, its calculated exit is the further step, and gives no range. By our own criterion the inhibitor stays where a lone molecule takes the layer's form within 100 s at 100 Pa, and then can't return to the gas within a second. A form that loses an H to a metal, or an acidic one to a bare metallic nitride's N or a metal's adsorbed O (whose hop to the metal is assumed), stays instead unless it's over 0.2 eV uphill in free energy, with that H adsorbed or gone as H₂ at 0.1 Pa, and always where we lack the H's energy. The layer is then taken to be complete, unless heat removes one of its molecules, or takes one over the top of a scission on a metal (other than a β hydrogen's), within a second, which may only thin it, and the precursor then has no rate. Nor has it where a form that wouldn't last crosses such a top, or loses one of two fragments other than H, sooner than it returns to the gas. Otherwise, where no form stays the surface is taken to be clean, though a few molecules may still break there, and where only another form does, whose layer wasn't calculated, the precursor has no rate. A layer is full by our own cut-off on what a further molecule gains, and a missing molecule's site is as it was before the inhibitor came. Further bonds, cross-links and reactions of a molecule's leftover ligands are left out, and only a few sorts of loss were searched. A form that has given off a by-product is assumed not to return, though on a hydroxylated oxide it might, by taking a neighbouring OH's proton.", "the_inhibitor's_fate": {"TiN(100)": {"note": "These leave out a possible way of decomposing, which wasn't searched.", "r²SCAN+rVV10": ["stays", "stays", "stays"], "rev-vdW-DF2": ["stays", "stays", "stays"], "optB88-vdW": ["stays", "stays", "stays"]}, "SiO₂": {"r²SCAN+rVV10": ["is thinned by heat", "is thinned by heat", "is thinned by heat"], "rev-vdW-DF2": ["is thinned by heat", "is thinned by heat", "is thinned by heat"], "optB88-vdW": ["is thinned by heat", "is thinned by heat", "is thinned by heat"], "HSE06-D3(BJ)": ["stays", "is thinned by heat", "is thinned by heat"], "ωB97M-V": ["is thinned by heat", "is thinned by heat", "is thinned by heat"]}}, "log10_of_the_precursor's_uptake_on_TiN(100)_over_that_on_SiO₂": {"without the inhibitor": {"r²SCAN+rVV10": ["-7.9 to -3.7", "-7.4 to -0.3", "-6.9 to 2.0"], "rev-vdW-DF2": ["-10.3 to -4.3", "-9.3 to -0.8", "-8.4 to 1.6"], "optB88-vdW": ["-6.9 to -5.8", "-6.6 to -2.0", "-6.3 to 0.6"], "spread": [3.4, 2.7, 2.1]}}, "at_250_C": {"the inhibitor": "By r²SCAN+rVV10, on TiN(100) the inhibitor stays, and on SiO₂ it is thinned by heat. On TiN(100) the layer's form lasts only if the H that it loses is carried off. On TiN(100) the layer may decompose far sooner than calculated, by a scission that wasn't searched. On SiO₂ heat removes a better-held molecule of the layer in about 10^-3 s (C₂H₃O₂* + H* → AcOH, +1.6 eV), but that uses up the acidic H, and so only thins it. What that leaves can differ from the calculated gap.", "without the inhibitor": "By r²SCAN+rVV10, on TiN(100) the precursor is taken up by reacting (Ru(C₆H₆)(chd) → Ru(chd)* + C₆H₆*, and then C₆H₆ leaves to the gas), at about 10^-3 s⁻¹. On TiN(100) part of that reaction's way has no calculated top, so the rate may be too high. On TiN(100) that reaction may have an easier way than the one that is given, so the rate may be too low. On SiO₂ the precursor is taken up by reacting (O–H* + Ru(C₆H₆)(chd) → O–Ru(C₆H₆)(chd·H)*), at very roughly 10^-3 s⁻¹, or at very roughly 10^4 s⁻¹ if that product, which can fall back, is used up at once. On SiO₂ the top is approximate, so the rate is rough. On SiO₂ that reaction may have an easier way than the one that is given, so the rate may be too low. Its calculated uptake is left undecided between the two by r²SCAN+rVV10 and rev-vdW-DF2, but at least tenfold faster on SiO₂ by optB88-vdW."}}}